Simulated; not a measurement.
{"formula": "Rb3ClF2", "space_group": "Immm", "property": "orbital make-up of the electronic states", "method": {"name": "r²SCAN+rVV10, with Löwdin's projections of the states", "program": "our DFT code", "known_error": "In our tests on 61 crystals, our DFT code and VASP agreed within 0.05 eV on a centre and 1 point on a share nine times in ten, but another choice of orbitals often changes a share by 10 to 60% of itself, and typically moves a centre by 0.1 eV, or by 0.3 for an early metal's d and 0.7 for a metal's p."}, "notes": ["Our DFT code projects the states on free atoms' orbitals, made orthogonal by Löwdin's method, and our own script averages over energy, so counts and shares are approximate.", "A shell's centre is the mean energy of the middle 80% of its filled states, over all its element's atoms, and its marks are the means around their 10% and 90% points. Its count includes its share of the bonds, so a formally empty shell has one too.", "What a shell has below the lowest energy that is counted, as in the 2s bands of N, O and F, is left out, so its count can be short.", "Energies are from the valence-band top, and states are counted down to −12 eV, or −17 for Rb 4p. A shell may have gaps between its marks, so its centre is a mean and needn't be a level. Weight in a distant band can pull a mark far out, and the centre too.", "The shares of the highest filled and the lowest empty state are means over any states that are degenerate with them. Those within 0.3 eV can differ, since a flatter band nearby can outweigh that state.", "These states are calculated without spin–orbit coupling, which would split Rb 4p.", "The remaining notes are on the crystal's structure and ground state.", "The gap of a halide in r²SCAN+rVV10 is typically 25 to 35% too narrow, by our tests."], "caution": "Some of these results are doubtful; see the notes after them.", "values": {"filled_shells": {"Rb 4p": {"electrons_per_atom": 6.0, "centre_eV": -7.87, "lower_mark_eV": -8.4, "upper_mark_eV": -7.5}, "Cl 3p": {"electrons_per_atom": 5.8, "centre_eV": -0.38, "lower_mark_eV": -0.7, "upper_mark_eV": -0.2}, "F 2p": {"electrons_per_atom": 5.9, "centre_eV": -0.62, "lower_mark_eV": -0.9, "upper_mark_eV": -0.4}}, "shares_within_0.3_eV_of_the_valence_band_top_percent": {"Cl 3p": 76, "F 2p": 21, "the rest": 3}, "shares_within_0.3_eV_of_the_conduction_band_bottom_percent": {"Cl 3p": 1, "the rest": 99}, "shares_of_the_highest_filled_state_percent": {"Cl 3p": 96, "F 2p": 3, "the rest": 1}, "shares_of_the_lowest_empty_state_percent": {"the rest": 100}}, "structure": {"cell": {"a": 4.188, "b": 5.468, "c": 14.194}, "sites": [["Rb", "2a", 0, 0, 0], ["Rb", "4j", 0.5, 0, 0.3099], ["Cl", "2c", 0.5, 0.5, 0], ["F", "4i", 0, 0, 0.1883]], "relaxed_in": "r²SCAN+rVV10", "starting_structure": "a calculated one from the Alexandria database"}, "ground_state": {"method": "r²SCAN+rVV10", "program": "our DFT code", "energy_above_hull_meV_per_atom": 37, "magnetic_order": "none"}, "notes_on_the_results": {"notes": ["The highest energy at which Rb 4p holds most of the states is −7.37 eV, and the next band begins 6.30 eV above that.", "The rest of the states lies in shells that aren't named, such as most elements' outer s, or in no orbital, as between the atoms. At the conduction-band bottom it is so large that the named shells are a poor description. Most metals' empty p shells aren't projected on, so their neighbours' counts and shares take in part of that weight."]}, "run_times": {"this_property": ["Our DFT code, r²SCAN+rVV10 single point with density of states (6 atoms, 6×6×6 k-mesh, 14×14×14 k-mesh for the density of states): 11 s on 16 vCPUs (AMD EPYC)."]}}